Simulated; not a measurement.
{"formula": "Sc4Co", "space_group": "I4_1/amd", "property": "Bader charges", "method": {"name": "r²SCAN, with Bader's analysis of an all-electron density by linearised augmented plane waves (LAPW), on the structure that was relaxed by PAW", "program": "The DFT code, after a first analysis in the DFT code", "known_error": "LAPW is used since a first analysis by PAW showed a very flat density between the atoms. There a small change of the density can create, remove or multiply the electrons outside the atoms, and the DFT code warns that even a small error or strain can change an atom's charge by over 1 e. We give no figure for LAPW's own error, and these values are for one functional, one volume and one k-mesh, and for its default basis. A larger basis can still change or remove a faint maximum."}, "notes": ["A Bader charge is not an oxidation state: in a salt it's usually smaller, and in an alloy it also counts how the atoms share the space.", "Our own script averages the atoms' charges, and gives any maximum of the density on a bond between two like atoms of a non-metal or metalloid to those atoms.", "Electrons between the atoms, as in an electride, count as an atom's unless the density has a maximum there.", "The remaining notes are on the crystal's structure and ground state.", "r²SCAN puts the magnetic metals Cr, Fe and Co too low in energy beside many of their compounds, so one that has been made can seem unstable, most of all where that element is among its competing phases."], "caution": "The crystal's structure or ground state is in some doubt; see the notes after the results.", "structure": {"origin_choice": 2, "cell": {"a": 7.677, "c": 7.505}, "sites": [["Sc", "16h", 0, 0.0497, 0.207], ["Co", "4a", 0, 0.75, 0.125]], "relaxed_in": "r²SCAN", "starting_structure": "a calculated one from the Alexandria database"}, "values": {"mean_charges_e": {"Sc": 0.86, "Co": -3.11}, "mean_basin_volumes_Å3": {"Sc": 18.5, "Co": 33.3}, "electrons_outside_the_atoms_per_formula_unit": 0.34}, "ground_state": {"method": "r²SCAN", "program": "dft", "energy_above_hull_meV_per_atom": 59, "magnetic_order": "ferromagnetic", "kind_of_order_is_decided_in_this_method": false}, "notes_on_the_results": {"notes": ["The density has maxima away from the nuclei, whose 0.34 electrons per formula unit belong to no atom.", "Those maxima are faint: on the way to a nearby nucleus the density falls by at most 0.62%. The charges of a formula unit's atoms add up to the electrons outside the atoms, and so depend on them too.", "No other run in this record confirms LAPW's figures.", "The LAPW run was spin-polarised, and its cell of 10 atoms ended with an absolute magnetisation of 2.03 μB, for the first analysis's 2.01. Its warning lost_moment compares with the moments that it began with.", "The basins leave out 3% of the cell, where the density is under 0.001 electrons per bohr³ or belongs to no atom.", "The remaining notes are on the crystal's structure and ground state.", "The magnetic order is undecided, since a rougher run with opposed spins, which are slight within the atomic spheres, ended near or below parallel spins and wasn't followed up. DFT often gives a metal weak moments that the real one lacks, so this one's may not be real."]}, "run_times": {"this_property": ["r²SCAN single point with Bader charges (10 atoms, 8×8×8 k-mesh, spin-polarised): 30 s on 16 vCPUs (AMD EPYC).", "r²SCAN all-electron LAPW single point with Bader charges (10 atoms, 8×8×8 k-mesh, spin-polarised): 5.9 min on 4 vCPUs (Intel Xeon).", "Together these used 31 vCPU-minutes."]}}